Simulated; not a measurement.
{"formula": "La2Pt2O7", "space_group": "Fd-3m", "property": "effective masses", "method": {"name": "r²SCAN without spin–orbit coupling or phonons, as the bare bands' conductivity masses, averaged over each edge's carriers at 300 K", "program": "The DFT code and BoltzTraP2 26.3.1", "known_error": "We have no test on the edges of a gap that may lie between d levels, whose masses depend strongly on the functional."}, "notes": ["The distance to the next band is the least at one k-point, among the states within 0.1 eV of the edge.", "Spin–orbit coupling on its heavy atoms can change the masses markedly.", "The remaining notes are on the crystal's structure and ground state.", "In our tests on compounds of Rh, Ir, Pd, Pt or Au with oxygen or a halogen, the gap in r²SCAN was typically 30 to 50% narrower than HSE06's, which may itself be too wide."], "caution": "Some of these results are doubtful; see the notes after them.", "values": {"electron_mass_mₑ": 1.2, "electron_density_of_states_mass_mₑ": 1.9, "effective_density_of_conduction_states_at_300_K_per_cm3": 6.5e+19, "conduction_bottom_at": "Γ", "distance_to_the_next_conduction_band_eV": 0.0, "hole_mass_mₑ": 2.1, "hole_density_of_states_mass_mₑ": 6.8, "effective_density_of_valence_states_at_300_K_per_cm3": 4.5e+20, "valence_top_at": "X", "distance_to_the_next_valence_band_eV": 0.0}, "structure": {"origin_choice": 2, "cell": {"a": 10.541}, "sites": [["La", "16c", 0, 0, 0], ["Pt", "16d", 0.5, 0.5, 0.5], ["O", "8a", 0.125, 0.125, 0.125], ["O", "48f", 0.4188, 0.125, 0.125]], "relaxed_in": "r²SCAN", "starting_structure": "a calculated one from the Materials Project"}, "ground_state": {"method": "r²SCAN", "program": "dft", "energy_above_hull_meV_per_atom": 1, "magnetic_order": "none"}, "notes_on_the_results": {"notes": ["Two bands meet at the conduction bottom.", "Two bands meet at the valence top.", "The gap of these bands, 1.25 eV, is well under HSE06's with spin–orbit coupling, 2.44, so their edges may be other states than the real ones, or have other shapes."]}, "run_times": {"this_property": ["r²SCAN single point with band energies (22 atoms, 3×3×3 k-mesh, bands at 16 k-points): 10 s on 4 vCPUs (AMD EPYC).", "r²SCAN single point with band energies, 4 runs (22 atoms, 3×3×3 k-mesh): from 14 s (bands at 96 k-points) to 41 s (bands at 320 k-points) on 16 vCPUs (AMD EPYC), summing to 96 s.", "BoltzTraP2, band interpolation and Boltzmann transport (22 atoms, 6 bands, 201 irreducible k-points): 4 s on 4 vCPUs (AMD EPYC).", "Together these used 27 vCPU-minutes."]}}